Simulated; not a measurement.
{"subject": "Diffusion of one Ir adatom on one layer of pseudomorphic Cu on Ir(111)", "series": ["Adatoms on one layer of pseudomorphic Cu on Ir(111), in which the adatom changes", "Ir adatoms on Ir(111), with a pseudomorphic cap beneath them, in which the cap changes"], "substrate": "The cell has Cu₁₆Ir₄₈ and one adatom, in 10.84 × 10.84 Å at 60°, and is 22.1 Å high. It was cut from the fcc crystal (a = 3.834 Å in r²SCAN+rVV10), with close-packed rows along x, and its lowest 32 atoms are held. The added element's arrangement is a chosen model, begun on the sites that continue the metal's own stacking, and wasn't compared with others, such as mixed, clustered or misfitted ones. The clean slab was relaxed in each semilocal method, also from one random shake, which found nothing lower by over 0.02 eV. No other reconstruction was tried, whatever the real face does.", "method": {"r²SCAN+rVV10": "Plane-wave PAW in the DFT code, with a cutoff of 570 eV (the middle of a smooth one), 3 × 3 k-points centred on Γ, Gaussian smearing of 0.15 eV extrapolated to zero, and a dipole correction. Spin is collinear, with a free moment. Each site and saddle is converged to 0.03 eV/Å on DFT's own forces, and each saddle's DFT curvature along its path is negative or nearly zero, unless a doubt says otherwise. Forces had an SCF tolerance of 1e-6 eV an atom, which is looser than the default. Each energy had the default, and the program's search for lower electronic states.", "PBEsol": "Converged in the same way at its own lattice constant (-0.1%), with a cutoff of 420 eV. Its points began at r²SCAN+rVV10's, and it had no search of its own for other sites or paths.", "RPBE": "Converged in the same way at its own lattice constant (+1.4%), with a cutoff of 420 eV. Its points began at r²SCAN+rVV10's, and it had no search of its own for other sites or paths.", "search": "The learned potential PET-MAD-S v1.6.0, corrected to this case's 22 r²SCAN+rVV10 points, proposed the structures. From 6 unlike places it found 3 sites and traced 4 paths between sites, and 1 exchange with one surface atom, of which DFT followed the lowest if it came within about 0.6 eV of the hops. Every energy here is DFT's, but which sites a saddle joins, and the stability of each point in other directions, rest on that corrected potential.", "left_out": "The energies have no zero-point or thermal part, and no spin–orbit coupling. The cell is neutral, and the surface has no defects but those named."}, "known_errors": ["No measurement on a strained, capped, alloyed or partly covered metal was compared. Against 87 measured barriers on flat faces, mostly of metals, r²SCAN+rVV10's median error is 26% (0.08 eV), more often too high than too low, which misses our mark of 20%. Between cases that share an adatom or a substrate and differ by over 0.1 eV, it has the right order in 169 of 186 pairs, with a mean error of 47% of the mean difference. The measurements have errors too, and those of different laboratories sometimes differ severalfold. On the 67 that all three have, the median errors are 25% in r²SCAN+rVV10, 26% in PBEsol and 19% in RPBE.", "Against 26 measured adsorption energies of metal atoms, nearly all on metals, r²SCAN+rVV10's median error is 26% (0.53 eV; always guessing the measured median gives 15%), and it binds too strongly in 21. That misses our mark of 10%.", "A harder search from other starts, begun on another potential, was made for 24 random cases of this sort. It changed none of 31 barriers by over 0.03 eV, and 2 more had a value in only one of the searches. Rearranged structures are only met by chance, and it met one over 0.1 eV below the usual search's lowest in 1 of those cases. In one its lowest site was 1.6 eV (20%) higher.", "In 15 random cases on flat metals, two more layers with a finer k-mesh and more vacuum changed barriers by a mean of 0.01 eV (2% of their mean size) and at most 0.03 eV, and adsorption energies by a mean of 0.04 eV (1% or less of their mean size) and at most 0.14 eV. In 1 case the larger cell gave no barrier. In one more the two cells' lowest sites were unlike structures, 2.8 eV apart.", "In 11 random cases on flat metals, a wider cell changed barriers by a mean of 0.01 eV (3% of their mean size) and at most 0.07 eV, and adsorption energies by a mean of 0.04 eV (1% of their mean size) and at most 0.11 eV. In one more the two cells' lowest sites were unlike structures, 1.1 eV apart."], "meanings": "An adsorption energy is from the clean slab and the free atom, and is negative where the atom binds. A barrier for hopping is the highest saddle on the lowest route that was found from the adatom's lowest site to a copy of it, less that site's energy. A structure counts as rearranged, and not as a site, if an atom of the slab has left its place, or if the adatom lies over 2 Å below where it would touch the slab from above (by covalent radii). In an exchange the adatom takes a surface atom's place, and that atom becomes the adatom. Its barrier also counts from the lowest site.", "energies_eV": {"barrier for hopping, in the easiest direction": {"r²SCAN+rVV10": 0.667, "PBEsol": 0.72, "RPBE": 0.458}, "barrier for exchange with a surface atom": {"r²SCAN+rVV10": 0.212, "PBEsol": 0.2, "RPBE": 0.065}, "adsorption energy": {"r²SCAN+rVV10": -5.238, "PBEsol": -5.888, "RPBE": -4.017}, "energy after an exchange, from the adatom's lowest site": {"r²SCAN+rVV10": -1.199}}, "agreement_between_methods": ["The barrier for hopping spans 0.262 eV among these 3 methods, or 43% of their mean size.", "The adsorption energy spans 1.871 eV among these 3 methods, or 37% of their mean size.", "Of the easiest hop and exchange, exchange is lower in r²SCAN+rVV10, PBEsol and RPBE.", "They agree on the sign of each energy that more than one of them gives."], "rates_per_second": {"about": "At 25, 100, 250 and 400 °C, for crossing one copy of that saddle from the site that its barrier counts from, by transition-state theory with no tunnelling or recrossing. Every method takes r²SCAN+rVV10's prefactors, which treat the adatom alone, on a held slab, as a quantum harmonic oscillator. The prefactors haven't been checked against measurements, and an error of 0.1 eV in a barrier changes a rate 49-fold at 25 °C and 5.6-fold at 400 °C.", "hopping, in the easiest direction": {"prefactor": "6.7e12, 6.6e12, 6.5e12, 6.5e12 (from vibrations of 3.9, 4.5 and 4.5 THz at the site, and 3.5 and 3.5 THz across the saddle)", "r²SCAN+rVV10": "3.5e1, 6.5e3, 2.4e6, 6.6e7", "PBEsol": "4.5e0, 1.2e3, 7.5e5, 2.6e7", "RPBE": "1.2e5, 4.3e6, 2.5e8, 2.4e9", "fastest_over_slowest": "2.7e4, 3.5e3, 3.3e2, 92"}, "exchange with a surface atom": {"prefactor": "6.7e12, 6.6e12, 6.5e12, 6.5e12 (assumed to be that for hopping in the easiest direction, so these rates may be tenfold off or more)", "note": "The barrier is under 3 kT from 25 °C in RPBE. The motion is then no longer by separate hops, and the rate is only a scale.", "r²SCAN+rVV10": "1.7e9, 9.0e9, 5.9e10, 1.7e11", "PBEsol": "2.8e9, 1.3e10, 7.7e10, 2.1e11", "RPBE": "5.3e11, 8.7e11, 1.5e12, 2.1e12", "fastest_over_slowest": "3.1e2, 97, 26, 13"}}, "routes_in_r²SCAN+rVV10": {"barrier for hopping, in the easiest direction": "Routes of this height span the whole plane. On the corrected potential one of them has 1 move, of 2.7 Å, and advances by (1.4, 2.4) Å.", "barrier for exchange with a surface atom": "On the corrected potential the Cu atom that is pushed out ends 2.8 Å from where the adatom was."}, "sites_and_saddles_in_r²SCAN+rVV10": {"lowest site": {"nearest_neighbours_A": "3 Cu at 2.31, 1 Ir at 2.42", "height_over_the_clean_slab's_outermost_atom_A": 0.28, "most_displaced_atom_of_the_slab": "Cu, by 0.75 Å", "adatom's_Bader_charge_e": -0.38, "adatom's_Hirshfeld_moment_muB": 0.0, "change_in_the_work_function_eV": 0.06, "atoms_around_the_adatom_A": "Ir 0.00 0.00 0.00; Cu 2.00 1.15 -0.14; Cu -2.00 1.15 -0.14; Cu 0.00 -2.30 -0.14; Ir 0.00 0.00 -2.42; Cu 0.00 2.95 -0.24; Cu 2.56 -1.48 -0.24; Cu -2.56 -1.48 -0.24; Ir 1.36 2.35 -2.37; Ir 2.72 0.00 -2.37; Ir -1.36 2.35 -2.37; Ir 1.36 -2.36 -2.37; Ir -2.72 0.00 -2.37; Ir -1.36 -2.36 -2.37"}, "saddle of the hop": {"energy_over_the_lowest_site_eV": 0.667, "place": "an hcp hollow (above an atom of the second layer)", "nearest_neighbours_A": "3 Cu at 2.33", "height_over_the_clean_slab's_outermost_atom_A": 1.15, "most_displaced_atom_of_the_slab": "Cu, by 0.47 Å", "adatom's_Bader_charge_e": -0.41, "adatom's_Hirshfeld_moment_muB": 1.26, "cell's_moment_muB": 2.12, "change_in_the_work_function_eV": 0.0, "adatom's_rough_share_of_the_motion_along_the_path": 0.58, "atoms_around_the_adatom_A": "Ir 0.00 0.00 0.00; Cu -1.76 1.02 -1.13; Cu 1.76 1.01 -1.13; Cu 0.00 -2.03 -1.13; Ir 0.00 0.00 -3.13; Cu 0.00 3.05 -1.13; Cu -2.64 -1.53 -1.13; Cu 2.65 -1.53 -1.13"}, "saddle of the exchange": {"energy_over_the_lowest_site_eV": 0.212, "nearest_neighbours_A": "1 Cu at 2.32, 2 Cu at 2.35, 1 Ir at 2.40, 2 Cu at 2.77", "height_over_the_clean_slab's_outermost_atom_A": 0.22, "most_displaced_atom_of_the_slab": "Cu, by 1.31 Å, with its neighbours 2 Cu at 2.28, 1 Ir at 2.32 Å", "adatom's_Bader_charge_e": -0.4, "adatom's_Hirshfeld_moment_muB": 0.0, "change_in_the_work_function_eV": 0.05, "adatom's_rough_share_of_the_motion_along_the_path": 0.21, "atoms_around_the_adatom_A": "Ir 0.00 0.00 0.00; Cu 0.00 -2.22 0.67; Cu -1.87 1.42 -0.07; Cu 1.87 1.42 -0.07; Ir 0.00 0.29 -2.38; Cu -2.49 -1.19 -0.17; Cu 2.49 -1.19 -0.17; Ir -1.35 -2.04 -2.30; Ir 1.35 -2.04 -2.30; Cu 0.00 3.37 -0.21; Ir -2.71 0.31 -2.30; Ir 2.72 0.31 -2.30; Ir -1.36 2.67 -2.30; Ir 1.36 2.67 -2.30; Cu 1.48 -3.71 -0.23; Cu -1.48 -3.71 -0.23"}, "end of the exchange": {"energy_over_the_lowest_site_eV": -1.199, "nearest_neighbours_A": "1 Cu at 2.42, 1 Ir at 2.64, 2 Ir at 2.65, 4 Cu at 2.67, 2 Cu at 2.75", "height_over_the_clean_slab's_outermost_atom_A": 0.06, "most_displaced_atom_of_the_slab": "Cu, by 2.46 Å, with its neighbours 2 Cu at 2.39, 1 Ir at 2.42 Å", "place": "in the place of the atom that it pushed out", "adatom's_Bader_charge_e": -0.43, "adatom's_Hirshfeld_moment_muB": 0.0, "change_in_the_work_function_eV": -0.25, "atoms_around_the_adatom_A": "Ir 0.00 0.00 0.00; Cu -1.43 -0.83 1.76; Ir -1.34 -0.78 -2.14; Ir 0.00 1.55 -2.15; Ir 1.34 -0.78 -2.15; Cu 1.33 2.31 -0.04; Cu 2.67 -0.01 -0.04; Cu -1.33 2.31 -0.03; Cu 1.34 -2.31 -0.03; Cu -2.75 0.03 -0.04; Cu -1.35 -2.40 -0.04; Ir -2.71 1.56 -2.14; Ir 0.00 -3.13 -2.14; Ir 2.71 1.57 -2.14"}}, "clean_surface": {"work_function_eV": {"r²SCAN+rVV10": 4.92, "PBEsol": 4.92, "RPBE": 4.61}, "top_layer's_d_band_centre_from_the_Fermi_level_eV": {"r²SCAN+rVV10": {"Cu": -2.29}}}, "free_atom": {"moment_muB": {"r²SCAN+rVV10": 3.0, "PBEsol": 3.0, "RPBE": 3.0}}, "notes_on_the_results": {"doubts": ["At the lowest site the atom lies at least partly within the top layer, so it is no ordinary adatom, and a hop's barrier includes its climb out."]}, "run_times": ["r²SCAN+rVV10 relaxation of a bulk metal in the DFT code (1 atoms): 12 s on 8 vCPUs (AMD EPYC).", "r²SCAN+rVV10 relaxation of a clean slab (64 atoms): 530 s on 16 vCPUs (AMD EPYC).", "search for sites and paths on the learned potential PET-MAD-S v1.6.0 (65 atoms): 364 s on 8 vCPUs (AMD EPYC).", "r²SCAN+rVV10 single points that steer the search in the DFT code, 3 runs (65 atoms): 20 to 22 s each on one H100.", "r²SCAN+rVV10 single points that steer the search in the DFT code, 2 runs (65 atoms): 141 to 256 s each on 16 vCPUs (AMD EPYC).", "search for sites and paths on the learned potential PET-MAD-S v1.6.0, corrected to the DFT points so far, 3 runs (65 atoms): 348 to 559 s each on 8 vCPUs (AMD EPYC).", "r²SCAN+rVV10 points that settle a minimum, and its search for lower states, in the DFT code, 2 runs (65 atoms): 47 to 57 s each on one H100.", "r²SCAN+rVV10 points that settle a saddle, and its search for lower states, in the DFT code, 3 runs (65 atoms): 55 to 77 s each on one H100.", "r²SCAN+rVV10 single point of a clean slab, with the search for lower states, in the DFT code (64 atoms): 951 s on 16 vCPUs (AMD EPYC).", "r²SCAN+rVV10 states of a free atom in the DFT code (1 atoms): 242 s on 8 vCPUs (AMD EPYC).", "r²SCAN+rVV10 single points for the adatom's vibrations in the DFT code, 2 runs (65 atoms): 25 to 43 s each on one H100.", "PBEsol relaxation of a bulk metal in the DFT code (1 atoms): 8 s on 8 vCPUs (AMD EPYC).", "PBEsol relaxation of a clean slab, 2 runs (64 atoms): 14 to 186 s each on 16 vCPUs (AMD EPYC).", "PBEsol single point of a clean slab, with the search for lower states, in the DFT code (64 atoms): 286 s on 16 vCPUs (Intel Xeon).", "PBEsol states of a free atom in the DFT code (1 atoms): 30 s on 8 vCPUs (AMD EPYC).", "PBEsol points that settle a minimum, and its search for lower states, in the DFT code (65 atoms): 31 s on one H100.", "PBEsol points that settle a saddle, and its search for lower states, in the DFT code, 3 runs (65 atoms): 33 to 52 s each on one H100.", "RPBE relaxation of a bulk metal in the DFT code (1 atoms): 9 s on 8 vCPUs (AMD EPYC).", "RPBE relaxation of a clean slab, 2 runs (64 atoms): 20 to 198 s each on 16 vCPUs (AMD EPYC).", "RPBE single point of a clean slab, with the search for lower states, in the DFT code (64 atoms): 302 s on 16 vCPUs (AMD EPYC).", "RPBE states of a free atom in the DFT code (1 atoms): 49 s on 8 vCPUs (AMD EPYC).", "RPBE points that settle a minimum, and its search for lower states, in the DFT code (65 atoms): 34 s on one H100.", "RPBE points that settle a saddle, and its search for lower states, in the DFT code, 3 runs (65 atoms): 40 to 49 s each on one H100."]}